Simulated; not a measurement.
{"formula": "HfNi4Ir", "space_group": "F-43m", "property": "relaxed structure and formation energy", "method": {"name": "r²SCAN", "program": "dft", "known_error": "On magnetic metals in our tests, it missed measured formation enthalpies by 0.08 eV per atom and volumes by 2% on average. Its competing phases and elements may have used one too. Put on one zero, their energies agreed within 0.13 meV per atom in nine of ten, but about one magnetic run in fifty ended in another state."}, "notes": ["A learned potential took the relaxation's first steps, and DFT finished it. No distortion of lower symmetry was looked for, except any that an order of spins or orbitals brings, so the crystal may be unstable against one.", "The values with spin–orbit coupling rest on a further run, with no atom moved and the spins started along c. All the others leave it out.", "The hull is built from a list of measured and predicted phases of these elements, in the same method. Most of those were relaxed by a learned potential and then loosely by DFT, which in a few left the potential's cell as it was.", "In our tests the cohesive energies of 22 transition metals missed by 0.4 eV per atom on average, and a compound carries its elements' errors in proportion.", "The states at the Fermi level are averaged over about 0.1 eV.", "The formation energy is relative to hcp Hf, ferromagnetic fcc Ni and fcc Ir.", "Our list of phases has no other structure of this formula, so none was compared."], "caution": "Some of these results are doubtful; see the notes after them.", "values": {"formation_energy_eV_per_atom": -0.411, "energy_above_hull_meV_per_atom": 1, "cohesive_energy_eV_per_atom": 5.76, "band_gap_eV": 0.0, "states_at_fermi_level_per_eV_per_atom": 0.63, "unenhanced_sommerfeld_coefficient_mJ_per_K2_per_mol_of_atoms": 1.49, "density_g_per_cm3": 13.49, "volume_Å3_per_atom": 12.43, "magnetic_order": "ferromagnetic", "kind_of_order_is_decided_in_this_method": true, "net_moment_μB_per_formula_unit": 1.62, "formation_energy_with_spin_orbit_eV_per_atom": -0.418, "band_gap_with_spin_orbit_eV": 0.0, "states_at_fermi_level_with_spin_orbit_per_eV_per_atom": 0.53, "dimensions_of_bonding": 3, "is_polar": false, "nearest_neighbours_Å": {"Ni–Ni": 2.33, "Hf–Ni": 2.77, "Ni–Ir": 2.77}, "neighbours": {"Hf": "12 Ni at 2.77 Å and 4 Ir at 2.89 Å", "Ni": "6 Ni (3 at 2.33 and 3 at 2.39 Å), 3 Ir at 2.77 Å and 3 Hf at 2.77 Å [icosahedron]", "Ir": "12 Ni at 2.77 Å and 4 Hf at 2.89 Å"}, "lowest_mixture_of_other_formulas": [{"formula": "HfNi2Ir", "space_group": "P4/mmm", "share_of_atoms": 0.667, "formation_energy_eV_per_atom": -0.618, "structure_is_from": "Alexandria"}, {"formula": "Ni", "share_of_atoms": 0.333}], "energy_above_that_mixture_meV_per_atom": 1}, "structure": {"cell": {"a": 6.681}, "sites": [["Hf", "4a", 0, 0, 0], ["Ni", "16e", 0.6235, 0.6235, 0.6235], ["Ir", "4c", 0.25, 0.25, 0.25]], "relaxed_in": "r²SCAN", "before_relaxation": {"source": "a calculated one from the Alexandria database", "space_group": "F-43m", "cell": {"a": 6.737}, "sites": [["Hf", "4a", 0, 0, 0], ["Ni", "16e", 0.624, 0.624, 0.624], ["Ir", "4c", 0.25, 0.25, 0.25]]}}, "notes_on_the_results": {"notes": ["The relaxed crystal is itself among the listed phases, one from Alexandria.", "DFT often gives a metal weak moments that the real one lacks, so this one's may not be real."]}, "run_times": {"relaxation_and_ground_state": ["The learned potential PET-OMat, first guess at the structure, which DFT may not use (6 atoms): 10 s on 4 vCPUs (AMD EPYC).", "r²SCAN single point, 6 runs (6 atoms): from 8 s (9×9×9 k-mesh, light settings) to 36 s (12×12×12 k-mesh, spin-polarised) on 4 vCPUs (AMD EPYC), summing to 1.7 min.", "r²SCAN single point, 3 runs (12 atoms, spin-polarised): from 15 s (432 k-points, light settings) to 33 s (864 k-points) on 16 vCPUs (AMD EPYC), summing to 65 s.", "r²SCAN relaxation (6 atoms, 8×8×8 k-mesh, spin-polarised, 4 steps): 17 s on 4 vCPUs (AMD EPYC).", "r²SCAN relaxation (12 atoms, 256 k-points, spin-polarised, 5 steps): 11 s on 16 vCPUs (AMD EPYC).", "r²SCAN single point, 5 runs (spin-polarised, light settings): from 32 s (6 atoms, 9×9×9 k-mesh) to 7.5 min (12 atoms, 432 k-points) on 4 vCPUs (AMD EPYC), summing to 21 min.", "r²SCAN single point, 2 runs (12 atoms, 432 k-points, spin-polarised, light settings): 3.3 to 6.3 min each on 16 vCPUs (AMD EPYC).", "r²SCAN single point with band energies (6 atoms, 12×12×12 k-mesh, bands at 108 k-points, spin-polarised): 44 s on 4 vCPUs (AMD EPYC).", "r²SCAN single point with density of states (6 atoms, 6×6×6 k-mesh, 12×12×12 k-mesh for the density of states, spin-polarised): 25 s on 4 vCPUs (AMD EPYC).", "r²SCAN+SOC single point with density of states (6 atoms, 6×6×6 k-mesh, 12×12×12 k-mesh for the density of states): 44 s on 16 vCPUs (AMD EPYC).", "Together these used 4.7 vCPU-hours."]}}